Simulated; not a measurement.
{"fragment": "AlH(CH3)2", "formula": "AlC2H7", "covered_by": "I*, 6 in the cell, or 5.2 a nm²", "face": "Al₃Sc(111)", "about": "Part of a network of reactions for the thermal atomic layer deposition of Al3Sc on itself. The slab was cut from the crystal at rev-vdW-DF2's lattice (a = 4.094 Å), and is 7.3 Å thick, with its lowest 50% of atoms held and Al and Sc outermost. In rev-vdW-DF2 it had the lowest surface energy of 9 endings of 5 low-index faces that aren't polar, each in its smallest cell, at chemical potentials midway between those of the film's equilibria with its two neighbouring solids. In rev-vdW-DF2's tests of this slab with Cl, CO and an adatom, a finer k-mesh than the energies' moved an energy of adsorption by up to 0.03 eV (2.3%), a wider cell (where the site was the same) by 0.04 eV (2.8%), and more held layers by 0.11 eV (7.6%), where the percentages are of those energies' mean size.", "method": "Plane-wave PAW DFT in our DFT code. rev-vdW-DF2 made the structures and vibrations, from starts that learned potentials proposed, and r²SCAN+rVV10, optB88-vdW and RPBE are single points on those structures. optB88-vdW is close kin to rev-vdW-DF2, so their agreement shows little. RPBE has no dispersion, so it binds large fragments too weakly, to the slab and to each other. A star marks what is adsorbed. Energies are electronic, with no zero-point energy unless they say so. PET-MAD ran with D3 dispersion. The slab is Al48Sc16, with its lowest 32 atoms held, in a cell of 1.16 nm² by 27.5 Å, with a dipole correction. Its k-mesh is 2×2 shifted for structures and 3×3 shifted for energies, which are extrapolated from a Gaussian smearing of 0.2 eV. Each energy had a search for lower electronic states. rev-vdW-DF2's also tested for a magnet, and the other methods have spin only where it found one. In a bond or a structure the slab's atoms are marked (s) and the layer's (l), and z is from the slab's highest atom under the layer alone. Atoms count as bonded within 1.22 times the sum of their covalent radii plus 0.1 Å, and hollows of different stacking aren't told apart. Wavenumbers are with the slab held still, so by the reduced mass the stretch of a bond to one of its atoms is too low, by up to about half where that atom is much the lighter. The layer is held still too, so the stretch of a heavy atom's bond to one of its light atoms can be several times too low. The layer's copies are spectators, and whatever the equation names is added to them. Every structure has that same count, which stay whole on the slab but are arranged anew, and its energy is taken against the layer alone, as its own search arranged it, which needn't be the lowest way. What is added can squeeze the spectators into the rest of a small cell, which can cost more than on a wide face at this coverage. Only a metal atom that is added, bare or in a complex, may bond to spectators, and not if one of its ligands is their like. Any other bond to one counts as another species, and so as another step. Whether such a layer would form, or last at a process's temperature, isn't tested here.", "the_layer_alone_in_rev-vdW-DF2": {"copies_by_their_bonds": {"I to 2 Al and 1 Sc": 4, "I to 1 Al and 1 Sc": 2}}, "known_errors": ["Against 9 binding energies of H, O and small molecules on Ru, Rh and Ir, derived from measurements, the mean absolute error was 0.33 eV (29% of the mean size) in rev-vdW-DF2, 0.49 (43%) in r²SCAN+rVV10, 0.33 (29%) in optB88-vdW and 0.29 (25%) in RPBE. In rev-vdW-DF2, all of them were too strong. RPBE's error is mostly that of NH₃ and two alkanes, which it binds too weakly or not at all. In rev-vdW-DF2, 7 differences between them of over 0.2 eV (0.61 on average) were 25% off, and 100% had the right sign. So rev-vdW-DF2 missed our pass mark (0.2 eV and 25%, with differences under 50% off and 85% right in sign). Trends between faces are barely tested. No measured case had a halogen, a precursor or a large ligand, or was on Mo or a compound.", "In all 26 whole reactions that were checked against tabulated enthalpies (of metal halides, carbonyls and RuO₄), all four methods put the way from the gaseous precursor to the film too far uphill, by a mean 1.6 to 1.9 eV a molecule (47% to 57% of the mean size). Their spread doesn't show this error, and how it's shared among the steps is unknown.", "That check is of clean faces. Among spectators only two values were checked, water's binding among O on Ru and CO's barrier to burning among O on Rh (with 0.44 of a layer, against the measured 0.5), and the mean absolute error was 0.18 eV (20% of the mean size) in rev-vdW-DF2, 0.33 (37%) in r²SCAN+rVV10, 0.18 (21%) in optB88-vdW and 0.27 (30%) in RPBE. These are too few for a pass.", "A lower arrangement may exist. A fragment that is no step's reactant has seldom had such a start.", "Of 161 random states and tops on covered faces, a search twice as long from another seed found one lower by over 0.1 eV for 29 (18%), by 1.12 eV at most, and only a higher one for 25. It found one for 1 of the 2 that had none.", "In 14 random cases with no spin in the narrower cells, VASP's r²SCAN+rVV10 gave the saddles' heights over their two ends within 0.008 eV of this program's on average (1.0% of their mean size), and 0.04 eV at worst."], "search": "The learned potential PET-MAD relaxed 56 starts, and then 48 changes to the lowest. The starts brought the free molecule down onto the layer or into a hole in it, or took its poses from the clean face, so a lower form may lie behind a barrier. Some were set aside, as it broke up (4 starts). Another learned potential relaxed the lowest again. DFT relaxed 6 of the proposed structures.", "reaction": "AlH(CH3)2(g) → AlH(CH3)2*", "its_energy_eV": {"covered": {"rev-vdW-DF2": -1.17, "r²SCAN+rVV10": -1.29, "optB88-vdW": -1.24, "RPBE": -0.2, "range": "1.09 eV, 112% of their mean size (0.12 eV without RPBE)", "signs": "agree"}, "clean": {"rev-vdW-DF2": -1.62, "r²SCAN+rVV10": -1.81, "optB88-vdW": -1.59, "RPBE": -0.89}}, "rise_from_the_clean_face_eV": {"rev-vdW-DF2": 0.45, "r²SCAN+rVV10": 0.52, "optB88-vdW": 0.35, "RPBE": 0.69, "range": "0.34 eV, 68% of their mean size (0.17 eV without RPBE)", "signs": "agree"}, "entrance": "PET-MAD pressed the molecule through the layer onto the slab and lifted it off in several ways, and DFT relaxed only the highest point of the lowest one or two, with the height of its centre held and springs that keep its bonds from stretching far, which can raise it. A point whose layer then moved by over 0.8 Å is passed over, so the easiest way in may be lower. It lay 4.3 Å from the slab, and at -0.37 eV against the free molecule in rev-vdW-DF2. So no clear barrier over the gas was seen, but the potential may hide one further in.", "in_rev-vdW-DF2": {"bonded": "Al to 1 Sc; H to 1 Sc; Al to a spectator's I", "bonded_on_the_clean_face": "Al to 2 Al and 1 Sc; C to 1 Sc; H to 1 Al and 1 Sc", "bonds_to_the_slab_Å": {"Al1–Sc(s)": [3.41], "H10–Sc(s)": [2.12]}, "own_bonds_Å": {"Al1–C2": 1.97, "Al1–C6": 1.96, "Al1–H10": 1.81}, "bader_charge_e": -0.07, "bader_charges_e": {"Al1": 2.19, "C2": -0.71, "C6": -0.73}, "work_function_eV": {"the_layer_alone": 4.58, "with_it": 4.52}, "wavenumbers_cm-1": "78 96 108 127 141 151 175 193 211 479 563 599 627 666 685 706 851 1144 1168 1188 1388 1392 1400 1406 2918 2926 2990 3001 3011 3032", "to_the_nearest_spectators_Å": ["Al1–I(l) 2.72", "H7–I(l) 3.34", "C2–I(l) 3.55"], "structure_Å": "Al1 0.00 0.00 3.10; C2 0.71 -1.21 4.48; H3 0.23 -2.20 4.49; H4 0.49 -0.72 5.44; H5 1.80 -1.36 4.42; C6 -0.18 1.92 3.48; H7 -0.96 2.42 2.88; H8 -0.45 2.03 4.54; H9 0.77 2.46 3.32; H10 0.36 -0.31 1.36; Sc(s) -1.21 -0.58 -0.03; I(l) -2.50 -1.02 2.71; I(l) -4.24 2.51 2.27; I(l) 1.66 -3.78 2.21"}, "notes": ["AlH(CH3)2* is bound differently on the clean face (Al to 2 Al and 1 Sc; C to 1 Sc; H to 1 Al and 1 Sc), so the two faces' values are of unlike states."], "doubts": ["Some of these results are doubtful; see the notes after them."], "notes_on_the_results": {"doubts": ["In rev-vdW-DF2 2 of 6 starts of AlH(CH3)2* didn't stay as they were. The lowest of those became Al(CH3)2* + H*, 0.05 eV above the given state, which may be short-lived.", "In rev-vdW-DF2 1 of 6 starts of AlH(CH3)2* on the clean face didn't stay as they were. The lowest of those became Al(CH3)2* + H*, 0.02 eV below the given state, which may be short-lived."]}, "run_times": ["a search for a fragment's layers with the learned potential PET-MAD (76 atoms): 1,589 s on 16 vCPUs (AMD EPYC).", "anneals by molecular dynamics, and relaxations with a learned potential, and not DFT (70 atoms): 92 s on one shared H100.", "relaxations with a learned potential, and not DFT, 2 runs (70 to 80 atoms): 1 s each on one shared H100.", "rev-vdW-DF2 relaxation of a slab in our DFT code, 11 runs (70 to 80 atoms): 42 to 626 s each on 16 vCPUs (AMD EPYC, Intel Xeon).", "rev-vdW-DF2 single point on a slab in our DFT code, with a search for lower electronic states, 6 runs (70 to 80 atoms): 15 to 871 s each on 16 vCPUs (AMD EPYC, Intel Xeon).", "a search for a fragment's poses with the learned potential PET-MAD (74 atoms): 1,032 s on 16 vCPUs (AMD EPYC).", "a search for a fragment's poses among spectators with the learned potential PET-MAD (80 atoms): 652 s on 16 vCPUs (Intel Xeon).", "r²SCAN+rVV10 single point on a slab in our DFT code, with a search for lower electronic states, 3 runs (70 to 80 atoms): 106 to 311 s each on 16 vCPUs (AMD EPYC, Intel Xeon).", "optB88-vdW single point on a slab in our DFT code, with a search for lower electronic states, 3 runs (70 to 80 atoms): 34 to 53 s each on 16 vCPUs (AMD EPYC).", "RPBE single point on a slab in our DFT code, with a search for lower electronic states, 3 runs (70 to 80 atoms): 24 to 38 s each on 16 vCPUs (AMD EPYC, Intel Xeon).", "rev-vdW-DF2 force constants of an adsorbate by finite differences in our DFT code, 2 runs (80 atoms): 744 to 821 s each on 16 vCPUs (Intel Xeon).", "rev-vdW-DF2 relaxation with a molecule's height held in our DFT code, with the learned potential PET-MAD choosing the steps, 2 runs (80 atoms): 55 to 100 s each on 16 vCPUs (AMD EPYC, Intel Xeon)."]}